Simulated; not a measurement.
{"formula": "Ca3MgNi8", "space_group": "R3m", "property": "magnetocrystalline anisotropy and orbital moments", "method": {"name": "r²SCAN with spin–orbit coupling, in the projected form, by second variation, summed by tetrahedra, without the spins' canting", "program": "dft", "known_error": "On 20 ferromagnetic metals in our tests, given their measured structures and orders, it had the measured easy direction for 16 and the anisotropy constant within a factor of two for 10, but another order can reverse its sign. r²SCAN has no unique form for spins that can tilt. On 60 random magnets with small cells, in the DFT code but with smearing, older PAW data and coarser k-meshes, the spin–orbit part in its multicollinear form, which we trust less, differed from the projected form's by a median of 21%, and had the other sign for 6."}, "notes": ["The anisotropy is for 0 K, and includes the dipolar energy. We haven't tested the orbital moments against measurements.", "An element's sites are numbered as they come in the structure."], "caution": "Some of these results are doubtful; see the notes after them.", "values": {"anisotropy_constant_MJ_per_m3": 0.065, "anisotropy_energy_meV_per_magnetic_atom": 0.0088, "easy_axis": "c", "direction_is_clear_of_the_k_point_error": false, "spin_magnetisation_T": 0.12, "orbital_moments_μB": {"spins along c": {"Ni1": 0.025, "Ni2": 0.017, "Ni3": 0.027, "Ni4": 0.022}, "spins along a": {"Ni1": 0.028, "Ni2": 0.019, "Ni3": 0.024, "Ni4": 0.023}}}, "structure": {"cell": {"a": 4.967, "c": 24.404}, "sites": [["Ca", "3a", 0, 0, 0], ["Ca", "3a", 0, 0, 0.1265], ["Ca", "3a", 0, 0, 0.5037], ["Mg", "3a", 0, 0, 0.6269], ["Ni", "3a", 0, 0, 0.3135], ["Ni", "3a", 0, 0, 0.8142], ["Ni", "9b", 0.1656, 0.8344, 0.8996], ["Ni", "9b", 0.169, 0.831, 0.3952]], "relaxed_in": "r²SCAN", "starting_structure": "a calculated one from the Alexandria database"}, "ground_state": {"method": "r²SCAN", "program": "dft", "energy_above_hull_meV_per_atom": 4, "magnetic_order": "ferromagnetic", "kind_of_order_is_decided_in_this_method": false}, "notes_on_the_results": {"notes": ["Spin–orbit coupling is added to the collinear state by second variation. In r²SCAN the spin moments within atomic spheres are Ca2 −0.03, Ni1 0.31, Ni2 0.23, Ni3 0.28, Ni4 0.28 μB.", "The easy axis comes out as c. Spins at right angles to it, along a, cost 0.0088 meV per magnetic atom more, so K = 0.065 MJ/m³, to within about 0.067 from the k-points and how they are summed. K is too near its error, so which direction is easier isn't settled.", "In meV per magnetic atom, the energy along a less that along c is made of +0.0090 from spin–orbit coupling in second variation with smearing, −0.0001 from removing the smearing and +0.0000 from the dipolar fields between the atoms (without a sample's shape). Half the change in each element's spin–orbit energy is Ca +0.0000, Mg +0.0000, Ni +0.0088. That splits what two elements cause together equally between them, and would add up to the first part if second order were exact.", "Orbital moments are means over a site's atoms, projected on orthogonalised (Löwdin) atomic orbitals, in second variation, and positive where parallel to the atom's spin.", "The anisotropy field 2|K|/M would be 1.37 T and the hardness 2.39, but no field, magnetic hardness or energy product is given as a value, since K's sign isn't settled.", "The dipolar part is summed over the spin density of the run without spin–orbit coupling. It leaves out each atom's field on itself, taking an atom to be all the points that lie nearest to it.", "In its projected form, r²SCAN sees the spin density only along the direction that is being tested, so a tilt of the spins away from that direction has no exchange field. Symmetry lets the spins cant when they lie along some of these directions. The projected form leaves out the energy of that canting, which can exceed the whole anisotropy, and reverse its sign.", "The finest k-mesh has 2,048 points. The directions' energies are summed on it by tetrahedra, which have no smearing but converge more slowly with the k-mesh. The density, the spin and orbital moments and the elements' shares have a Gaussian smearing of 0.1 eV. The PAW data and the cutoff, of 528 eV, are the defaults of the DFT code.", "The remaining notes are on the crystal's structure and ground state.", "The magnetic order is undecided, since the lowest states are too close to rank with confidence. DFT often gives a metal weak moments that the real one lacks, so this one's may not be real."]}, "run_times": {"this_property": ["r²SCAN single point (12 atoms, 256 k-points, spin-polarised): 84 s on 4 vCPUs (Intel Xeon).", "NumPy and SciPy, dipolar sum over the spin density: 12 s on 4 vCPUs (Intel Xeon).", "r²SCAN single point with force-theorem magnetic anisotropy, continued from the converged state (12 atoms, 256 k-points, 2,048-point k-mesh for the non-self-consistent bands, spin-polarised): 12 min on 4 vCPUs (Intel Xeon).", "Together these used 56 vCPU-minutes."]}}